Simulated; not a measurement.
{"formula": "LaRuZn4", "space_group": "Cmmm", "property": "Mössbauer parameters", "of": {"nucleus": "99Ru"}, "method": {"name": "r²SCAN", "program": "dft", "known_error": "In our tests its isomer shifts missed 11 measured ones by 0.06 mm/s on average, of a range of 1.9."}, "notes": ["The parameters are for atoms at rest. Velocities are for the γ ray of 89.4 keV. The coupling is eQVzz, for the excited level's tabulated quadrupole moment Q of +231 mb (Stone, IAEA, INDC(NDS)-0833, 2021).", "The isomer shift is against Ru metal, from the density at the nucleus by a straight line that is fitted to the measured shifts of 11 sites. Four of those are complex ions, which we calculated in salts of our own choice. We haven't compared this nucleus's calculated couplings with measured ones."], "values": {"sites": {"Ru": {"isomer_shift_mm_per_s": -0.31, "quadrupole_coupling_mm_per_s": 1.42, "Vzz_1e21_V_per_m2": 18.3, "asymmetry": 0.47, "Vzz_axis": "along c (towards a neighbouring La)"}}}, "structure": {"cell": {"a": 5.397, "b": 8.508, "c": 5.253}, "sites": [["La", "2a", 0, 0, 0], ["Ru", "2d", 0, 0, 0.5], ["Zn", "4f", 0.25, 0.25, 0.5], ["Zn", "4l", 0, 0.5, 0.265]], "relaxed_in": "r²SCAN", "starting_structure": "a calculated one from the Alexandria database"}, "ground_state": {"method": "r²SCAN", "program": "dft", "energy_above_hull_meV_per_atom": 107, "magnetic_order": "none"}, "notes_on_the_results": {"notes": ["By Löwdin's projections, Ru's d orbitals hold 7.85 electrons, and dxy + dx²−y² − (dxz + dyz)/2 − dz² is +0.07, with z along the axis of Vzz. These counts move charge from anions to cations, so they compare only between sites with like neighbours, and to about 0.03 electron. A positive imbalance makes Vzz more positive, but uneven p orbitals, which aren't counted, often outweigh it."]}, "run_times": {"this_property": ["r²SCAN single point with electric field gradients (6 atoms, 3,328 k-points): 26 s on 16 vCPUs (Intel Xeon).", "r²SCAN single point with electric field gradients (6 atoms, 1,536 k-points): 50 s on 4 vCPUs (Intel Xeon).", "r²SCAN single point (6 atoms, 720 k-points): 33 s on 4 vCPUs (Intel Xeon).", "Together these used 12 vCPU-minutes."]}}